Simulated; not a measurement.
{"series": "dissociative adsorption, as the crystal changes (reaction: B(CH₃)₃(g) → B(CH₃)₂* + CH₃*; face: (001)-2×1; cover of the other sites: H; site: the two atoms of one dimer)", "what_changes": "the crystal", "about": "These values are gathered from the members' own records, and the series may have further members that aren't given here. A pair of members is compared in the methods that have both. The methods disagree on it if two put it in opposite orders, each by more than any stated margin, and it's otherwise too close to tell if one is within that margin. Signs are counted likewise. A percentage is null where the mean size is within the margin. Agreement between methods doesn't show that they're right.", "quantities": [{"quantity": "the barrier from the lowest earlier minimum on the surface to the saddle, in eV", "methods_and_checks": [{"for": ["3C-SiC, at the two atoms of one dimer (bare Si and bare Si)"], "about": "Plane-wave PAW DFT on slabs in the DFT code, with no zero-point terms. A learned potential proposed the structures, r²SCAN+rVV10 converged them, and any other method is a single point on those. This sort of step missed our check against measurements. Against 3 measured activation energies of hydrides' and HCl's sticking on Si(001) and Ge(001), with zero-point terms added and the lowest of our mechanisms for each, r²SCAN+rVV10 was off by 0.33 eV on average (98% of their mean size), and too low in each. On the same structures the error was 0.26 eV (77%) in HSE06-D3(BJ), 0.21 eV (62%) in rev-vdW-DF2, 0.19 eV (57%) in RPBE. An apparent activation energy of sticking is only a rough measure of the saddle's energy from the gas. RPBE has no dispersion term, so can put a state that dispersion binds, as it does a large adsorbed molecule, far too high. The methods' agreement is therefore also counted without it."}, {"for": ["Ge, at the two atoms of one dimer (bare Ge and bare Ge)", "diamond, at the two atoms of one dimer (bare C and bare C)"], "about": "Plane-wave PAW DFT on slabs in the DFT code, with no zero-point terms. A learned potential proposed the structures, r²SCAN+rVV10 converged them, and any other method is a single point on those. This sort of step missed our check against measurements. Against 3 measured activation energies of hydrides' and HCl's sticking on Si(001) and Ge(001), with zero-point terms added and the lowest of our mechanisms for each, r²SCAN+rVV10 was off by 0.33 eV on average (98% of their mean size), and too low in each. On the same structures the error was 0.26 eV (77%) in HSE06-D3(BJ), 0.21 eV (62%) in rev-vdW-DF2, 0.19 eV (57%) in RPBE. An apparent activation energy of sticking is only a rough measure of the saddle's energy from the gas. RPBE has no dispersion term, so can put a state that dispersion binds, as it does a large adsorbed molecule, far too high. The methods' agreement is therefore also counted without it. A value “on a cluster” is a hybrid's on the slab, corrected to the named method on a cluster that is cut from it, and so isn't independent of that hybrid's."}], "members": [{"member": "3C-SiC, at the two atoms of one dimer (bare Si and bare Si)", "note": "Its value was withheld."}, {"member": "Ge, at the two atoms of one dimer (bare Ge and bare Ge)", "r²SCAN+rVV10": 0.35, "HSE06-D3(BJ)": 0.43, "rev-vdW-DF2": 0.51, "RPBE": 0.62, "ωB97M-V on a cluster": 0.51}, {"member": "diamond, at the two atoms of one dimer (bare C and bare C)", "r²SCAN+rVV10": 0.62, "CCSD(T) on a cluster": 0.78, "HSE06-D3(BJ)": 0.63, "rev-vdW-DF2": 0.62, "RPBE": 1.23, "ωB97M-V": 0.66}], "agreement": {"margin": 0.03, "all methods but RPBE and ωB97M-V on a cluster and CCSD(T) on a cluster": {"on_each_member's_sign": {"agree": 2, "disagree": 0}, "on_each_pair's_order": {"agree": 1, "disagree": 0}}, "all methods": {"on_each_member's_sign": {"agree": 2, "disagree": 0}, "on_each_pair's_order": {"agree": 1, "disagree": 0}}, "HSE06-D3(BJ) against r²SCAN+rVV10": {"on_each_member's_sign": {"agree": 2, "disagree": 0}, "on_each_pair's_order": {"agree": 1, "disagree": 0}, "mean_difference": 0.045, "mean_absolute_difference_as_percent_of_the_mean_size": 9.3, "mean_absolute_difference_in_changes_between_members_as_percent_of_their_mean_size": 25.9}, "rev-vdW-DF2 against r²SCAN+rVV10": {"on_each_member's_sign": {"agree": 2, "disagree": 0}, "on_each_pair's_order": {"agree": 1, "disagree": 0}, "mean_difference": 0.08, "mean_absolute_difference_as_percent_of_the_mean_size": 16.5, "mean_absolute_difference_in_changes_between_members_as_percent_of_their_mean_size": 59.3}, "RPBE against r²SCAN+rVV10": {"on_each_member's_sign": {"agree": 2, "disagree": 0}, "on_each_pair's_order": {"agree": 1, "disagree": 0}, "mean_difference": 0.44, "mean_absolute_difference_as_percent_of_the_mean_size": 90.7, "mean_absolute_difference_in_changes_between_members_as_percent_of_their_mean_size": 125.9}}}, {"quantity": "the largest rise on the whole way from the reactants to the products, any desorption included, in eV", "methods_and_checks": [{"for": ["3C-SiC, at the two atoms of one dimer (bare Si and bare Si)"], "about": "Plane-wave PAW DFT on slabs in the DFT code, with no zero-point terms. A learned potential proposed the structures, r²SCAN+rVV10 converged them, and any other method is a single point on those. This sort of step missed our check against measurements. Against 3 measured activation energies of hydrides' and HCl's sticking on Si(001) and Ge(001), with zero-point terms added and the lowest of our mechanisms for each, r²SCAN+rVV10 was off by 0.33 eV on average (98% of their mean size), and too low in each. On the same structures the error was 0.26 eV (77%) in HSE06-D3(BJ), 0.21 eV (62%) in rev-vdW-DF2, 0.19 eV (57%) in RPBE. An apparent activation energy of sticking is only a rough measure of the saddle's energy from the gas. RPBE has no dispersion term, so can put a state that dispersion binds, as it does a large adsorbed molecule, far too high. The methods' agreement is therefore also counted without it."}, {"for": ["Ge, at the two atoms of one dimer (bare Ge and bare Ge)", "diamond, at the two atoms of one dimer (bare C and bare C)"], "about": "Plane-wave PAW DFT on slabs in the DFT code, with no zero-point terms. A learned potential proposed the structures, r²SCAN+rVV10 converged them, and any other method is a single point on those. This sort of step missed our check against measurements. Against 3 measured activation energies of hydrides' and HCl's sticking on Si(001) and Ge(001), with zero-point terms added and the lowest of our mechanisms for each, r²SCAN+rVV10 was off by 0.33 eV on average (98% of their mean size), and too low in each. On the same structures the error was 0.26 eV (77%) in HSE06-D3(BJ), 0.21 eV (62%) in rev-vdW-DF2, 0.19 eV (57%) in RPBE. An apparent activation energy of sticking is only a rough measure of the saddle's energy from the gas. RPBE has no dispersion term, so can put a state that dispersion binds, as it does a large adsorbed molecule, far too high. The methods' agreement is therefore also counted without it. A value “on a cluster” is a hybrid's on the slab, corrected to the named method on a cluster that is cut from it, and so isn't independent of that hybrid's."}], "members": [{"member": "3C-SiC, at the two atoms of one dimer (bare Si and bare Si)", "note": "Its value was withheld."}, {"member": "Ge, at the two atoms of one dimer (bare Ge and bare Ge)", "r²SCAN+rVV10": 0.35, "HSE06-D3(BJ)": 0.43, "rev-vdW-DF2": 0.51, "RPBE": 0.97, "ωB97M-V on a cluster": 0.51}, {"member": "diamond, at the two atoms of one dimer (bare C and bare C)", "r²SCAN+rVV10": 0.62, "CCSD(T) on a cluster": 0.78, "HSE06-D3(BJ)": 0.63, "rev-vdW-DF2": 0.62, "RPBE": 1.5, "ωB97M-V": 0.66}], "agreement": {"margin": 0.03, "all methods but RPBE and ωB97M-V on a cluster and CCSD(T) on a cluster": {"on_each_member's_sign": {"agree": 2, "disagree": 0}, "on_each_pair's_order": {"agree": 1, "disagree": 0}}, "all methods": {"on_each_member's_sign": {"agree": 2, "disagree": 0}, "on_each_pair's_order": {"agree": 1, "disagree": 0}}, "HSE06-D3(BJ) against r²SCAN+rVV10": {"on_each_member's_sign": {"agree": 2, "disagree": 0}, "on_each_pair's_order": {"agree": 1, "disagree": 0}, "mean_difference": 0.045, "mean_absolute_difference_as_percent_of_the_mean_size": 9.3, "mean_absolute_difference_in_changes_between_members_as_percent_of_their_mean_size": 25.9}, "rev-vdW-DF2 against r²SCAN+rVV10": {"on_each_member's_sign": {"agree": 2, "disagree": 0}, "on_each_pair's_order": {"agree": 1, "disagree": 0}, "mean_difference": 0.08, "mean_absolute_difference_as_percent_of_the_mean_size": 16.5, "mean_absolute_difference_in_changes_between_members_as_percent_of_their_mean_size": 59.3}, "RPBE against r²SCAN+rVV10": {"on_each_member's_sign": {"agree": 2, "disagree": 0}, "on_each_pair's_order": {"agree": 1, "disagree": 0}, "mean_difference": 0.75, "mean_absolute_difference_as_percent_of_the_mean_size": 154.6, "mean_absolute_difference_in_changes_between_members_as_percent_of_their_mean_size": 96.3}}}, {"quantity": "the saddle's energy from the gas, in eV", "methods_and_checks": [{"for": ["3C-SiC, at the two atoms of one dimer (bare Si and bare Si)"], "about": "Plane-wave PAW DFT on slabs in the DFT code, with no zero-point terms. A learned potential proposed the structures, r²SCAN+rVV10 converged them, and any other method is a single point on those. This sort of step missed our check against measurements. Against 3 measured activation energies of hydrides' and HCl's sticking on Si(001) and Ge(001), with zero-point terms added and the lowest of our mechanisms for each, r²SCAN+rVV10 was off by 0.33 eV on average (98% of their mean size), and too low in each. On the same structures the error was 0.26 eV (77%) in HSE06-D3(BJ), 0.21 eV (62%) in rev-vdW-DF2, 0.19 eV (57%) in RPBE. An apparent activation energy of sticking is only a rough measure of the saddle's energy from the gas. RPBE has no dispersion term, so can put a state that dispersion binds, as it does a large adsorbed molecule, far too high. The methods' agreement is therefore also counted without it."}, {"for": ["Ge, at the two atoms of one dimer (bare Ge and bare Ge)", "diamond, at the two atoms of one dimer (bare C and bare C)"], "about": "Plane-wave PAW DFT on slabs in the DFT code, with no zero-point terms. A learned potential proposed the structures, r²SCAN+rVV10 converged them, and any other method is a single point on those. This sort of step missed our check against measurements. Against 3 measured activation energies of hydrides' and HCl's sticking on Si(001) and Ge(001), with zero-point terms added and the lowest of our mechanisms for each, r²SCAN+rVV10 was off by 0.33 eV on average (98% of their mean size), and too low in each. On the same structures the error was 0.26 eV (77%) in HSE06-D3(BJ), 0.21 eV (62%) in rev-vdW-DF2, 0.19 eV (57%) in RPBE. An apparent activation energy of sticking is only a rough measure of the saddle's energy from the gas. RPBE has no dispersion term, so can put a state that dispersion binds, as it does a large adsorbed molecule, far too high. The methods' agreement is therefore also counted without it. A value “on a cluster” is a hybrid's on the slab, corrected to the named method on a cluster that is cut from it, and so isn't independent of that hybrid's."}], "members": [{"member": "3C-SiC, at the two atoms of one dimer (bare Si and bare Si)", "note": "Its value was withheld."}, {"member": "Ge, at the two atoms of one dimer (bare Ge and bare Ge)", "r²SCAN+rVV10": -0.06, "HSE06-D3(BJ)": -0.08, "rev-vdW-DF2": 0.14, "RPBE": 0.97, "ωB97M-V on a cluster": 0.01}, {"member": "diamond, at the two atoms of one dimer (bare C and bare C)", "r²SCAN+rVV10": 0.24, "CCSD(T) on a cluster": 0.33, "HSE06-D3(BJ)": 0.25, "rev-vdW-DF2": 0.28, "RPBE": 1.5, "ωB97M-V": 0.19}], "agreement": {"margin": 0.03, "all methods but RPBE and ωB97M-V on a cluster and CCSD(T) on a cluster": {"on_each_member's_sign": {"agree": 1, "disagree": 1}, "on_each_pair's_order": {"agree": 1, "disagree": 0}}, "all methods": {"on_each_member's_sign": {"agree": 1, "disagree": 1}, "on_each_pair's_order": {"agree": 1, "disagree": 0}}, "HSE06-D3(BJ) against r²SCAN+rVV10": {"on_each_member's_sign": {"agree": 2, "disagree": 0}, "on_each_pair's_order": {"agree": 1, "disagree": 0}, "mean_difference": -0.005, "mean_absolute_difference_as_percent_of_the_mean_size": 10.0, "mean_absolute_difference_in_changes_between_members_as_percent_of_their_mean_size": 10.0}, "rev-vdW-DF2 against r²SCAN+rVV10": {"on_each_member's_sign": {"agree": 1, "disagree": 1}, "on_each_pair's_order": {"agree": 1, "disagree": 0}, "mean_difference": 0.12, "mean_absolute_difference_as_percent_of_the_mean_size": 80.0, "mean_absolute_difference_in_changes_between_members_as_percent_of_their_mean_size": 53.3}, "RPBE against r²SCAN+rVV10": {"on_each_member's_sign": {"agree": 1, "disagree": 1}, "on_each_pair's_order": {"agree": 1, "disagree": 0}, "mean_difference": 1.15, "mean_absolute_difference_as_percent_of_the_mean_size": 763.3, "mean_absolute_difference_in_changes_between_members_as_percent_of_their_mean_size": 76.7}}}, {"quantity": "the adsorption energy, in eV", "methods_and_checks": [{"for": ["3C-SiC, at the two atoms of one dimer (bare Si and bare Si)"], "about": "Plane-wave PAW DFT on slabs in the DFT code, with no zero-point terms. A learned potential proposed the structures, r²SCAN+rVV10 converged them, and any other method is a single point on those. This sort of step missed our check against measurements. Against 3 measured activation energies of hydrides' and HCl's sticking on Si(001) and Ge(001), with zero-point terms added and the lowest of our mechanisms for each, r²SCAN+rVV10 was off by 0.33 eV on average (98% of their mean size), and too low in each. On the same structures the error was 0.26 eV (77%) in HSE06-D3(BJ), 0.21 eV (62%) in rev-vdW-DF2, 0.19 eV (57%) in RPBE. An apparent activation energy of sticking is only a rough measure of the saddle's energy from the gas. RPBE has no dispersion term, so can put a state that dispersion binds, as it does a large adsorbed molecule, far too high. The methods' agreement is therefore also counted without it."}, {"for": ["Ge, at the two atoms of one dimer (bare Ge and bare Ge)", "diamond, at the two atoms of one dimer (bare C and bare C)"], "about": "Plane-wave PAW DFT on slabs in the DFT code, with no zero-point terms. A learned potential proposed the structures, r²SCAN+rVV10 converged them, and any other method is a single point on those. This sort of step missed our check against measurements. Against 3 measured activation energies of hydrides' and HCl's sticking on Si(001) and Ge(001), with zero-point terms added and the lowest of our mechanisms for each, r²SCAN+rVV10 was off by 0.33 eV on average (98% of their mean size), and too low in each. On the same structures the error was 0.26 eV (77%) in HSE06-D3(BJ), 0.21 eV (62%) in rev-vdW-DF2, 0.19 eV (57%) in RPBE. An apparent activation energy of sticking is only a rough measure of the saddle's energy from the gas. RPBE has no dispersion term, so can put a state that dispersion binds, as it does a large adsorbed molecule, far too high. The methods' agreement is therefore also counted without it. A value “on a cluster” is a hybrid's on the slab, corrected to the named method on a cluster that is cut from it, and so isn't independent of that hybrid's."}], "members": [{"member": "3C-SiC, at the two atoms of one dimer (bare Si and bare Si)", "note": "Its own record lists a doubt.", "r²SCAN+rVV10": -0.55, "HSE06-D3(BJ)": -0.73, "rev-vdW-DF2": -0.53, "RPBE": 0.41}, {"member": "Ge, at the two atoms of one dimer (bare Ge and bare Ge)", "r²SCAN+rVV10": -0.41, "HSE06-D3(BJ)": -0.5, "rev-vdW-DF2": -0.37, "RPBE": 0.35, "ωB97M-V on a cluster": -0.5}, {"member": "diamond, at the two atoms of one dimer (bare C and bare C)", "r²SCAN+rVV10": -0.38, "CCSD(T) on a cluster": -0.46, "HSE06-D3(BJ)": -0.38, "rev-vdW-DF2": -0.34, "RPBE": 0.27, "ωB97M-V": -0.47}], "agreement": {"margin": 0.03, "all methods but RPBE and ωB97M-V on a cluster and CCSD(T) on a cluster": {"on_each_member's_sign": {"agree": 3, "disagree": 0}, "on_each_pair's_order": {"agree": 2, "disagree": 0, "too_close_to_tell": 1}}, "all methods": {"on_each_member's_sign": {"agree": 0, "disagree": 3}, "on_each_pair's_order": {"agree": 0, "disagree": 3}}, "HSE06-D3(BJ) against r²SCAN+rVV10": {"on_each_member's_sign": {"agree": 3, "disagree": 0}, "on_each_pair's_order": {"agree": 2, "disagree": 0, "too_close_to_tell": 1}, "mean_difference": -0.09, "mean_absolute_difference_as_percent_of_the_mean_size": 20.1, "mean_absolute_difference_in_changes_between_members_as_percent_of_their_mean_size": 105.9}, "rev-vdW-DF2 against r²SCAN+rVV10": {"on_each_member's_sign": {"agree": 3, "disagree": 0}, "on_each_pair's_order": {"agree": 2, "disagree": 0, "too_close_to_tell": 1}, "mean_difference": 0.0333, "mean_absolute_difference_as_percent_of_the_mean_size": 7.5, "mean_absolute_difference_in_changes_between_members_as_percent_of_their_mean_size": 11.8}, "RPBE against r²SCAN+rVV10": {"on_each_member's_sign": {"agree": 0, "disagree": 3}, "on_each_pair's_order": {"agree": 0, "disagree": 2, "too_close_to_tell": 1}, "mean_difference": 0.79, "mean_absolute_difference_as_percent_of_the_mean_size": 176.9, "mean_absolute_difference_in_changes_between_members_as_percent_of_their_mean_size": 182.4}}}, {"quantity": "the reaction energy, in eV", "methods_and_checks": [{"for": ["3C-SiC, at the two atoms of one dimer (bare Si and bare Si)"], "about": "Plane-wave PAW DFT on slabs in the DFT code, with no zero-point terms. A learned potential proposed the structures, r²SCAN+rVV10 converged them, and any other method is a single point on those. This sort of step missed our check against measurements. Against 3 measured activation energies of hydrides' and HCl's sticking on Si(001) and Ge(001), with zero-point terms added and the lowest of our mechanisms for each, r²SCAN+rVV10 was off by 0.33 eV on average (98% of their mean size), and too low in each. On the same structures the error was 0.26 eV (77%) in HSE06-D3(BJ), 0.21 eV (62%) in rev-vdW-DF2, 0.19 eV (57%) in RPBE. An apparent activation energy of sticking is only a rough measure of the saddle's energy from the gas. RPBE has no dispersion term, so can put a state that dispersion binds, as it does a large adsorbed molecule, far too high. The methods' agreement is therefore also counted without it."}, {"for": ["Ge, at the two atoms of one dimer (bare Ge and bare Ge)", "diamond, at the two atoms of one dimer (bare C and bare C)"], "about": "Plane-wave PAW DFT on slabs in the DFT code, with no zero-point terms. A learned potential proposed the structures, r²SCAN+rVV10 converged them, and any other method is a single point on those. This sort of step missed our check against measurements. Against 3 measured activation energies of hydrides' and HCl's sticking on Si(001) and Ge(001), with zero-point terms added and the lowest of our mechanisms for each, r²SCAN+rVV10 was off by 0.33 eV on average (98% of their mean size), and too low in each. On the same structures the error was 0.26 eV (77%) in HSE06-D3(BJ), 0.21 eV (62%) in rev-vdW-DF2, 0.19 eV (57%) in RPBE. An apparent activation energy of sticking is only a rough measure of the saddle's energy from the gas. RPBE has no dispersion term, so can put a state that dispersion binds, as it does a large adsorbed molecule, far too high. The methods' agreement is therefore also counted without it. A value “on a cluster” is a hybrid's on the slab, corrected to the named method on a cluster that is cut from it, and so isn't independent of that hybrid's."}], "members": [{"member": "3C-SiC, at the two atoms of one dimer (bare Si and bare Si)", "note": "Its own record lists a doubt.", "r²SCAN+rVV10": -2.72, "HSE06-D3(BJ)": -2.94, "rev-vdW-DF2": -2.4, "RPBE": -1.4}, {"member": "Ge, at the two atoms of one dimer (bare Ge and bare Ge)", "r²SCAN+rVV10": -1.39, "HSE06-D3(BJ)": -1.46, "rev-vdW-DF2": -1.02, "RPBE": -0.43, "ωB97M-V on a cluster": -1.47}, {"member": "diamond, at the two atoms of one dimer (bare C and bare C)", "r²SCAN+rVV10": -2.33, "CCSD(T) on a cluster": -2.47, "HSE06-D3(BJ)": -2.44, "rev-vdW-DF2": -2.12, "RPBE": -0.65, "ωB97M-V": -2.58}], "agreement": {"margin": 0.03, "all methods but RPBE and ωB97M-V on a cluster and CCSD(T) on a cluster": {"on_each_member's_sign": {"agree": 3, "disagree": 0}, "on_each_pair's_order": {"agree": 3, "disagree": 0}}, "all methods": {"on_each_member's_sign": {"agree": 3, "disagree": 0}, "on_each_pair's_order": {"agree": 3, "disagree": 0}}, "HSE06-D3(BJ) against r²SCAN+rVV10": {"on_each_member's_sign": {"agree": 3, "disagree": 0}, "on_each_pair's_order": {"agree": 3, "disagree": 0}, "mean_difference": -0.133, "mean_absolute_difference_as_percent_of_the_mean_size": 6.2, "mean_absolute_difference_in_changes_between_members_as_percent_of_their_mean_size": 11.3}, "rev-vdW-DF2 against r²SCAN+rVV10": {"on_each_member's_sign": {"agree": 3, "disagree": 0}, "on_each_pair's_order": {"agree": 3, "disagree": 0}, "mean_difference": 0.3, "mean_absolute_difference_as_percent_of_the_mean_size": 14.0, "mean_absolute_difference_in_changes_between_members_as_percent_of_their_mean_size": 12.0}, "RPBE against r²SCAN+rVV10": {"on_each_member's_sign": {"agree": 3, "disagree": 0}, "on_each_pair's_order": {"agree": 3, "disagree": 0}, "mean_difference": 1.32, "mean_absolute_difference_as_percent_of_the_mean_size": 61.5, "mean_absolute_difference_in_changes_between_members_as_percent_of_their_mean_size": 54.1}}}]}